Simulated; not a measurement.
{"formula": "BaAu2GeTe4", "space_group": "I222", "property": "surface energy and work function", "of": {"face": "(0 1 1)", "terminations": ["half a plane of Ba, with Te at 0.87 Å beneath it as cut", "half a plane of Ba, with Te at 0.87 Å beneath it as cut"]}, "method": {"name": "r²SCAN+rVV10 on a slab", "program": "dft", "known_error": "In our r²SCAN tests, work functions were 0.2 eV too low on average and up to 0.7 (37 faces of 16 crystals), and five elements' mean surface energies within 21% of measurement; compounds' are untested."}, "notes": ["The surface stress is rough: in our test on one face of a metal, it went from 0.8 to 1.9 N/m with the mesh and the thickness.", "The cut leaves half of one plane on each side, and a face that ends in a whole plane can have very different values.", "The slab's two sides end in the same planes, but their atoms may lie differently, so its energy and stress are their means, and any pair of numbers has one for each.", "The slab is bare and stoichiometric. A learned potential (PET-OMat) chose its cut and starting positions, from which r²SCAN+rVV10 relaxed it, with its middle held. A reconstruction may have been missed, and no other thickness was tried.", "The values leave out spin–orbit coupling."], "caution": "Some of these results are doubtful; see the notes after them.", "structure": {"cell": {"a": 7.24, "b": 8.276, "c": 8.766}, "sites": [["Ba", "2a", 0, 0, 0], ["Au", "4j", 0, 0.5, 0.167], ["Ge", "2c", 0, 0, 0.5], ["Te", "8k", 0.2067, 0.1847, 0.6704]], "relaxed_in": "r²SCAN+rVV10", "starting_structure": "a calculated one from the Alexandria database", "slab": {"atoms": 48, "thickness_A": 18.1, "surface_cell": {"a": 7.03, "b": 12.42, "gamma": 92.0}}}, "values": {"mean_surface_energy_J_per_m2": 0.43, "work_function_eV": null, "mean_tensile_surface_stress_averaged_over_directions_N_per_m": 0.1, "outer_atoms_move_out_from_slab_middle_A": [{"Ba": -0.7}, {"Ba": -0.81}]}, "ground_state": {"method": "r²SCAN+rVV10", "program": "dft", "energy_above_hull_meV_per_atom": 44, "magnetic_order": "none"}, "notes_on_the_results": {"notes": ["The crystal has next to no gap, but the slab has one of 0.21 eV, and its Fermi level is taken at the middle of that. So its levels are unreliable, and aren't given as values.", "The cut breaks 9.2 Ba–Te (3.59 to 3.68 Å) bonds per nm², besides 4.6 Au–Te (3.33 Å) contacts, for the two new faces together.", "Another cut of this face gives 0.52 J/m², as the mean of its two sides.", "The remaining notes are on the crystal's structure and ground state.", "The ground state's bands, in r²SCAN+rVV10, touch or overlap only slightly, and that functional can close a real gap."]}, "run_times": {"this_property": ["The learned potential PET-OMat, first guess at the structure, which DFT may not use (8 atoms): 9 s on 4 vCPUs (AMD EPYC).", "The learned potential PET-OMat, screening and relaxations of candidate slabs, 3 runs (at most 112 atoms): from 35 s (1 face) to 5.0 min (12 faces) on 16 vCPUs, summing to 6.7 min.", "r²SCAN+rVV10 relaxation in a fixed cell, 4 runs (cell with vacuum): from 30 s (24 atoms, 25 k-points, 4 steps) to 3.6 min (24 atoms, 36 k-points, 7 steps) on 16 vCPUs, summing to 7.7 min.", "r²SCAN+rVV10 single point, 8 runs: from 17 s (8 atoms, 704 k-points) to 3.9 min (16 atoms, 440 k-points) on 16 vCPUs, summing to 12 min.", "r²SCAN+rVV10 single point with band energies, 3 runs (cell with vacuum): from 47 s (24 atoms, 56 k-points, bands at 16 k-points) to 14 min (48 atoms, 40 k-points, bands at 17 k-points) on 16 vCPUs, summing to 16 min.", "Together these used 11 vCPU-hours.", "These runs were for 4 cuts of its faces together."]}}